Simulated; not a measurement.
{"formula": "CdMoTeO6", "space_group": "P-42_1m", "property": "point defect", "of": {"defect": "Te on Cd's site"}, "method": {"name": "HSE06 supercell at one k-point, with the atoms held where r²SCAN+rVV10 left them after a search in PBEsol, and corrected for its size", "program": "VASP 6.6.1, with our DFT code for the band gap and the permittivities, and pydefect 0.10.1 for the correction"}, "notes": ["Charges from +4 to +2 were calculated, in a supercell of 72 atoms whose images lie 10.5 Å apart. There, at one mean-value k-point, away from Γ, VASP relaxed eleven defect structures with PBEsol, and then, with r²SCAN+rVV10, the best at each charge that the defect held. A relaxation stops, often at its first step in the second functional, once it is predicted to gain under 4 meV more in the first or 8 meV in the second, and that gain is counted. One that runs out of steps may have up to 50 meV left. The size correction (after Kumagai and Oba) uses a static permittivity of 8 to 31 by axis.", "Only the nearest neighbours are listed, so longer bonds may be left out.", "In such a compound of Mo, HSE06's gap may be too wide as well as too narrow, and the levels' depths err with it.", "The remaining notes are on the crystal's structure and ground state.", "In a wide-gap oxide of Ti, V, Nb, Ta, Mo or W, the gap in r²SCAN+rVV10 is typically 0 to 15% below the measured edge of absorption, by our tests."], "structure": {"cell": {"a": 5.261, "c": 8.991}, "sites": [["Cd", "2a", 0, 0, 0], ["Mo", "2c", 0, 0.5, 0.3155], ["Te", "2c", 0, 0.5, 0.7383], ["O", "4e", 0.1821, 0.6821, 0.4321], ["O", "4e", 0.2823, 0.7823, 0.7869], ["O", "4e", 0.306, 0.806, 0.1258]], "relaxed_in": "r²SCAN+rVV10", "starting_structure": "a measured one from the Crystallography Open Database"}, "values": {"host_band_gap_eV": 4.32, "stable_charges": null, "transition_levels": [{"charges": "+4/+2", "above_valence_band_eV": 1.55, "below_conduction_band_eV": 2.77}, {"charges": "+2/+1", "above_valence_band_eV": null, "below_conduction_band_eV": null}, {"charges": "+1/0", "above_valence_band_eV": null, "below_conduction_band_eV": null}]}, "ground_state": {"method": "r²SCAN+rVV10", "program": "our DFT code", "energy_above_hull_meV_per_atom": 9, "magnetic_order": "none"}, "notes_on_the_results": {"notes": ["VASP then ran HSE06 on three of the defect's structures and on the perfect cell, with the atoms held. Those are the states that were stable in r²SCAN or might become so, and the hybrid hasn't tested any other charge. The valence-band top is the perfect cell's highest level, moved by r²SCAN's step from its k-point to the true top, and the gap of 4.3 eV is HSE06's by our DFT code. These values leave out spin–orbit coupling, which narrows the ground state's gap by 0.03 eV.", "The study in r²SCAN has these doubts. Whether a charge more negative than +2 is stable isn't known, since that turns on an energy that this method can't give. The hybrid ran only on its structures, so a level beside a charge of +1 and 0 isn't settled here either.", "As the Fermi level rises through the gap, the defect's charge seems to go from +4 to +2, then +1, then 0. (+4/+2) lies 1.55 eV above the valence-band top and 2.77 eV below the conduction-band bottom. It takes more than one electron at once (negative U), and there the charge +3 lies 0.72 eV higher. (+2/+1) isn't settled: at a charge of +1, its electron might trap itself in so polar a crystal, and no distortion that would trap it was calculated. (+1/0) isn't settled: at a charge of +1, its electron might trap itself in so polar a crystal, and no distortion that would trap it was calculated. It isn't known whether the defect can turn negative.", "Counting from the valence-band top, the study from r²SCAN+rVV10's energies, in the same gap, has (+4/+2) at 1.54 eV; (+2/+1) not settled; (+1/0) not settled. Not all of that study's levels are settled.", "At a charge of +4, it has 6 O at 1.89 to 2.04 Å, where Cd had 8 O at 2.22 to 2.68 Å (of which 2 O are now 3.42 Å away), and lies 0.4 Å off the site. At a charge of +2, it has 7 O at 2.11 to 2.85 Å, where Cd had 8 O at 2.22 to 2.68 Å (of which 1 O is now 2.88 Å away), and lies 0.3 Å off the site."], "on_the_method": {"known_error": "This sort of defect wasn't checked systematically, but donors' levels deeper than 0.1 eV were 0.3 eV from measured ones on average, and anion vacancies' 0.5 eV."}}, "run_times": {"this_property": ["Our DFT code, r²SCAN single point, 2 runs (18 atoms): 18 s (36 k-points) and 24 s (150 k-points) on 4 vCPUs (AMD EPYC).", "Our DFT code, r²SCAN single point with band energies, 3 runs (18 atoms, 36 k-points): from 20 s (bands at 29 k-points) to 32 s (bands at 45 k-points) on 4 vCPUs (AMD EPYC), summing to 72 s.", "Our DFT code, HSE06 single point with band energies (18 atoms, 32 k-points, bands at 3 k-points): 69 s on 16 vCPUs (AMD EPYC).", "Our DFT code, r²SCAN single point with band energies (18 atoms, 72 k-points, bands at 4 k-points): 15 s on 4 vCPUs (AMD EPYC).", "Our DFT code, r²SCAN DFPT Γ-point phonons, permittivity and Born charges with their ground state (18 atoms, 36 k-points, further k-points of its own for the field's response): 37 s on 16 vCPUs (AMD EPYC).", "pydefect, finite-size charge corrections, 17 runs: 2 to 4 s each on 4 vCPUs, summing to 40 s.", "Its runs, timed or not, include those on the perfect crystal, and the semilocal search for the defect's structures."]}}